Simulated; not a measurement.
{"formula": "ZnVP2O7", "space_group": "P-1", "property": "Bader charges", "method": {"name": "r²SCAN+U (U = 1 eV on V), with Bader's analysis of the density", "program": "our DFT code", "known_error": "In our tests on over 100 crystals, our DFT code's and VASP's mean charges of an element differed by 0.01 e in the median, and by about 0.3 e at most, in perchlorates, where our DFT code's match a calculation with all the electrons."}, "notes": ["Sites are numbered by element in the order of the structure's list, and are given only where an element's atoms differ by 0.05 e or more.", "A Bader charge is not an oxidation state: in a salt it's usually smaller, and in an alloy it also counts how the atoms share the space.", "Our own script averages the atoms' charges, and gives any maximum of the density on a bond between two like atoms of a non-metal or metalloid to those atoms.", "The remaining notes are on the crystal's structure and ground state.", "In our tests on oxides, the gap in r²SCAN with a U missed measured ones by 0.5 eV on average, and was about as often too wide as too narrow.", "r²SCAN+U can choose the wrong magnetic order, or give one to a crystal that really has none."], "caution": "The crystal's structure or ground state is in some doubt; see the notes after the results.", "values": {"mean_charges_e": {"Zn": 1.45, "V": 1.6, "P": 3.88, "O": -1.54}, "charges_of_unlike_sites_e": {"O1": -1.53, "O2": -1.62, "O3": -1.5, "O4": -1.51, "O5": -1.55, "O6": -1.54, "O7": -1.55}, "mean_basin_volumes_Å3": {"Zn": 10.3, "V": 10.7, "P": 2.7, "O": 13.7}}, "structure": {"cell": {"a": 6.417, "b": 6.512, "c": 6.605, "alpha": 80.8, "beta": 64.6, "gamma": 80.1}, "sites": [["Zn", "2i", 0.1953, 0.161, 0.3675], ["V", "2i", 0.3906, 0.331, 0.7297], ["P", "2i", 0.1404, 0.6183, 0.1922], ["P", "2i", 0.2743, 0.8415, 0.7401], ["O", "2i", 0.108, 0.3642, 0.6255], ["O", "2i", 0.1017, 0.758, 0.9832], ["O", "2i", 0.1077, 0.9416, 0.6325], ["O", "2i", 0.2269, 0.3934, 0.1209], ["O", "2i", 0.3039, 0.7219, 0.2366], ["O", "2i", 0.4285, 0.9899, 0.7511], ["O", "2i", 0.4289, 0.6513, 0.6285]], "relaxed_in": "r²SCAN+U (U = 1 eV on V)", "starting_structure": "a calculated one from the Materials Project"}, "ground_state": {"method": "r²SCAN+U", "program": "our DFT code", "energy_above_hull_meV_per_atom": 48, "magnetic_order": "ferromagnetic", "kind_of_order_is_decided_in_this_method": false}, "notes_on_the_results": {"notes": ["The remaining notes are on the crystal's structure and ground state.", "Another structure of this formula, one from the Materials Project in space group P2_1/c, lies 34 meV per atom below the crystal.", "The magnetic order is undecided, since the lowest states are too close to rank with confidence.", "The gap depends on the order: in r²SCAN+U and on the same k-points, another state, with opposed spins and no net moment, has a gap that is 0.06 eV wider."]}, "run_times": {"this_property": ["Our DFT code, r²SCAN+U single point with Bader charges (22 atoms, 192 k-points, spin-polarised): 64 s on 16 vCPUs (AMD EPYC)."]}}